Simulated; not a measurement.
{"formula": "Ag2GeSiS4", "space_group": "Pmn2_1", "property": "second-order optical susceptibility", "method": {"name": "r²SCAN perturbation theory to third order, for the electrons at low frequency with the ions held", "program": "The DFT code, with our own scripts for the figures over directions", "known_error": "In our tests on 17 crystals with gaps over 1.5 eV in r²SCAN, a main entry was typically 15% from the one measured with infrared light and at worst 3 times it, in NaNO₂, and small entries were far rougher."}, "notes": ["The response has local fields but no excitons, and keeps r²SCAN's own gap, which is about 2.2 eV on its k-mesh, though a mesh can miss the band edges.", "d is half of χ⁽²⁾, in Voigt's notation with x, y and z along a, b and c. Symmetry, and Kleinman's at low frequency, gives the entries that aren't listed, and all change sign in the inverted crystal.", "A powder's d is Kurtz and Perry's root mean square over orientations, which ignores phase matching. The largest d is a size, without its sign.", "The remaining notes are on the crystal's structure and ground state.", "r²SCAN puts Cu's and Ag's filled d levels too high, so such a compound's gap is typically 0.6 to 1.1 eV too narrow, and can close."], "values": {"powder_d_pm_per_V": 11.8, "largest_d_with_pump_and_harmonic_polarised_alike_pm_per_V": 19.1, "light_polarised_for_that_d": "along c", "d_pm_per_V": {"d33": 19.1, "d31": -15.0, "d32": -6.32}, "refractive_indices_for_light_polarised": {"along a": 3.005, "along b": 2.445, "along c": 2.623}, "miller_ratio_pm_per_V": 0.047}, "structure": {"cell": {"a": 8.786, "b": 6.511, "c": 6.09}, "sites": [["Ag", "4b", 0.2518, 0.1948, 0], ["Ge", "2a", 0, 0.2856, 0.4673], ["Si", "2a", 0, 0.6555, 0.9978], ["S", "2a", 0, 0.3481, 0.8667], ["S", "2a", 0, 0.6392, 0.3556], ["S", "4b", 0.2039, 0.8063, 0.9109]], "relaxed_in": "r²SCAN", "starting_structure": "a calculated one from the Alexandria database"}, "ground_state": {"method": "r²SCAN", "program": "dft", "energy_above_hull_meV_per_atom": 40, "magnetic_order": "none"}, "notes_on_the_results": {"notes": ["Miller's ratio is the powder's d over the cube of the mean linear susceptibility. The run bounds its own numerical error at 0.02 pm/V in an entry of d."]}, "run_times": {"this_property": ["r²SCAN DFPT Raman tensors and χ⁽²⁾ with their ground state (16 atoms, 48 k-points, 567-point k-mesh for the density and further k-points of its own for the field's response): 11 min on 16 vCPUs (AMD EPYC)."]}}